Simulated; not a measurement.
{"formula": "Ti2RhIrAs2", "space_group": "Pm", "property": "point defect", "of": {"defect": "Rh vacancy", "site": ["Rh", "1a", 0.187, 0, 0.5628]}, "method": {"name": "r²SCAN supercell at one k-point, searched from several starting structures in PBEsol, corrected for its size, and set against HSE06's band edges", "program": "VASP 6.6.1, with our DFT code for the band edges and the permittivity, and pydefect 0.10.1 for the correction"}, "notes": ["This method has missed carriers that trap themselves on low-spin Co in its oxides, so it may miss one on Ir and Rh here, and a level near a band edge may in truth be deeper.", "Each charge's spin was chosen at a k-point that splits degenerate levels, and in PBEsol unless another came close there, so a higher one may be the true one.", "The remaining notes are on the crystal's structure and ground state.", "The gap in r²SCAN is typically 20 to 30% too narrow, by our tests."], "caution": "Some of these results are doubtful; see the notes after them.", "values": {"host_band_gap_eV": 1.73, "stable_charges": null, "transition_levels": [{"charges": "+1/0", "above_valence_band_eV": null, "below_conduction_band_eV": null}], "formation_energy_with_fermi_level_at_valence_band_top_eV": {"+1": 0.72, "0": null}, "formation_energy_with_fermi_level_in_mid_gap_eV": 1.58, "growth_for_these_energies": {"favours_the_defect": "most", "chemical_potentials_from_elements_at_0_K_eV": {"Rh": -0.92}, "in_equilibrium_with": ["solid TiIrAs (structure by analogy)", "solid TiAs from the Materials Project"]}, "opposite_growth": {"chemical_potentials_from_elements_at_0_K_eV": {"Rh": -0.56}, "in_equilibrium_with": ["solid Ti₃Rh₂IrAs₃ from our own calculations", "solid IrAs₂ from the Materials Project", "solid TiIr₃ from the Materials Project"], "adds_to_formation_energy_eV": 0.36}, "unpaired_electrons": {"+1": 0, "0": 1}}, "structure": {"cell": {"a": 7.2, "b": 4.158, "c": 13.784, "beta": 100.03}, "sites": [["Ti", "1a", 0, 0, 0], ["Ti", "1a", 0.2481, 0, 0.7498], ["Ti", "1a", 0.4985, 0, 0.5006], ["Ti", "1a", 0.7496, 0, 0.2486], ["Ti", "1b", 0.0017, 0.5, 0.5008], ["Ti", "1b", 0.2491, 0.5, 0.2484], ["Ti", "1b", 0.4999, 0.5, 0.0008], ["Ti", "1b", 0.7517, 0.5, 0.751], ["Rh", "1a", 0.187, 0, 0.5628], ["Rh", "1a", 0.6875, 0, 0.0615], ["Rh", "1a", 0.9373, 0, 0.8132], ["Rh", "1b", 0.1865, 0.5, 0.0616], ["Ir", "1a", 0.4375, 0, 0.3124], ["Ir", "1b", 0.4377, 0.5, 0.813], ["Ir", "1b", 0.688, 0.5, 0.5627], ["Ir", "1b", 0.9373, 0.5, 0.3127], ["As", "1a", 0.1251, 0, 0.3755], ["As", "1a", 0.3745, 0, 0.1239], ["As", "1a", 0.6256, 0, 0.8752], ["As", "1a", 0.8759, 0, 0.6259], ["As", "1b", 0.1239, 0.5, 0.875], ["As", "1b", 0.374, 0.5, 0.625], ["As", "1b", 0.6247, 0.5, 0.375], ["As", "1b", 0.8744, 0.5, 0.1241]], "relaxed_in": "r²SCAN", "starting_structure": "a calculated one from the Open Quantum Materials Database"}, "ground_state": {"method": "r²SCAN", "program": "our DFT code", "energy_above_hull_meV_per_atom": 0, "magnetic_order": "none"}, "notes_on_the_results": {"notes": ["Charges from +3 to −3 were calculated, in a supercell of 96 atoms whose images lie 11.0 Å apart. There, at one mean-value k-point, away from Γ, VASP relaxed 17 defect structures with PBEsol, and then, with r²SCAN, the best at each charge that the defect held. A relaxation stops, often at its first step in the second functional, once it is predicted to gain under 4 meV more in the first or 8 meV in the second, and that gain is counted. One that runs out of steps may have up to 50 meV left. The size correction (after Kumagai and Oba) uses a static permittivity of 24. Of three sites it is on the one that is lowest at a charge of +1, by 0.00 and 0.02 eV in PBEsol. Its other charges were started only there, and on another site its levels may differ. Of the four sites that Rh has, only three were calculated.", "Aligned by the mean electrostatic potential, HSE06's valence-band top lies 0.23 eV below r²SCAN's, and its conduction-band bottom 0.38 eV above r²SCAN's, whose gap is 1.12 eV with the supercell's settings. These values leave out spin–orbit coupling, which narrows the ground state's gap by 0.10 eV. Unless it is said below, a deep level stays put while those edges move, so its depth changes by that edge's shift.", "It isn't clear whether one of its orbitals shifts with a band edge from r²SCAN to HSE06, which leaves its donor level (between 0.35 and 0.73 eV below the conduction-band bottom) and its acceptor level (between 1.01 and 1.41 eV above the valence-band top) unsettled.", "At a charge of +1, its 4 nearest Ti (at first 2.54 Å away) move about 0.2 Å inwards, and its 4 nearest As (at first 2.54 Å away) move about 0.05 Å inwards. At a charge of −1, with two unpaired electrons and 64% of the atoms' spin on four Ti, its 4 nearest Ti (at first 2.54 Å away) move about 0.25 Å inwards, and its 4 nearest As (at first 2.54 Å away) move about 0.05 Å inwards.", "At a charge of 0 the defect can capture an electron from the conduction-band bottom, which frees 1.08 eV. Its luminescence isn't settled, since its level (0/−1) turns on whether one of its orbitals moves with a band edge, which is in doubt, so these numbers are only for information. The atoms then move, by 0.9 amu^½ Å in mass-weighted distance, and give 0.10 eV to phonons, so the emission peaks at 0.98 eV. Of that relaxation, 0.03 eV is the correction for the cell's size, mostly for the ions' polarisation beyond it. The motion and its forces are only those within the cell. They relax too little within the cell for the phonons' energy to be told from noise, but by a classical estimate the band is 0.17 eV wide at half its height at 300 K. As it came, that energy is 28 meV, for a Huang–Rhys factor of 3.5, which is only for information. The two states' parabolas cross 2.4 eV up, which is the classical barrier to capture without light. Any error in HSE06's gap passes into these energies. This capture is at the level (0/−1), 0.65 eV above the valence-band top and 1.08 eV below the conduction-band bottom. That isn't among the levels above, since the state at a charge of 0 misses being stable by 0.36 eV where it comes nearest. In that state, with one unpaired electron and 62% of the atoms' spin on four Ti, its 4 nearest Ti (at first 2.54 Å away) move about 0.2 Å inwards, and its 4 nearest As (at first 2.54 Å away) move about 0.05 Å inwards.", "These further numbers aren't settled. A state at a charge of −3 isn't counted, since a carrier is too loosely held for this method to be trusted on its energy. If it is counted, then by r²SCAN's own states, at +1, 0, −1, −2 and −3, (−1/−3) lies 0.07 eV below the conduction-band bottom. A carrier in a wide orbital is counted from its band edge there, and moves with it from r²SCAN to HSE06. The energy of so spread an electron depends on the cell. At its one k-point, the perfect crystal's lowest empty level lies 0.25 eV above the conduction-band bottom.", "The charge 0 misses being stable by 0.36 eV. But its electron is taken to move with the conduction-band bottom from r²SCAN to HSE06, which adds 0.38 eV, while those at −1 aren't, in much the same structure. So it may be stable, and its energy and levels aren't settled. A separate search, for the crystal's doping limits, found this defect lower, with a formation energy at the valence-band top of 4.26 eV at a charge of −2, though perhaps on another site. So a stable charge or a level may be missing or wrong here. Whether a charge more negative than 0 is stable isn't known, since that turns on an energy that this method can't give.", "These numbers aren't settled, and are only for information. The charges that came out stable are +1 and −1. With the Fermi level at the valence-band top, the formation energy came out at 2.10 eV at a charge of 0, 2.74 eV at −1 and 4.75 eV at −2. Counted from the valence-band top, the runs put the level (+1/−1) at 1.01 eV."], "on_the_method": {"known_error": "This sort of defect wasn't checked systematically, but donors' levels deeper than 0.1 eV were 0.4 eV from measured ones on average, and anion vacancies' 0.6 eV; formation energies were 0.5 eV off for Schottky and Frenkel pairs, nearly all in halides, and a like calculation of neutral oxygen vacancies was 0.8 eV off."}}, "run_times": {"this_property": ["Our DFT code, r²SCAN single point (24 atoms, 30 k-points): 29 s on 4 vCPUs (AMD EPYC).", "Our DFT code, HSE06 single point with band energies (24 atoms, 40 k-points, bands at 4 k-points): 4.5 min on 32 vCPUs (AMD EPYC).", "Our DFT code, r²SCAN single point with band energies (24 atoms, 48 k-points, bands at 4 k-points): 16 s on 16 vCPUs (AMD EPYC).", "Our DFT code, r²SCAN DFPT Γ-point phonons, permittivity and Born charges with their ground state (24 atoms, 70 k-points, further k-points of its own for the field's response): 5.5 min on 16 vCPUs (AMD EPYC).", "pydefect, finite-size charge corrections, 21 runs: 2 to 4 s each on 4 vCPUs (Intel Xeon), summing to 59 s.", "Its runs, timed or not, include those on the perfect crystal, and any on an element, but not those behind its hull of competing phases."]}}